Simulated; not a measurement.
{"property": "hyperfine couplings of a paramagnetic defect, as ESR and ENDOR would see them", "host": "wurtzite GaN", "formula": "GaN", "defect": "Sc on a site of Ga next to a vacancy of N", "symbol": "Sc_Ga–v_N", "charge": 0, "spin_S": "1/2", "method": "Every coupling is calculated by DFT, and not measured, in the plane-wave PAW program VASP 6.6.1 (a patched build), with the tensors as in Szász, Hornos, Marsman and Gali (Phys. Rev. B 88, 075202). Each is under its method's name: the screened hybrid HSE06; DD-PBE0, an unscreened hybrid with a share of 1/ε∞ = 0.184 of exact exchange (with ε∞ from r²SCAN in our DFT code); the meta-GGA r²SCAN; or the GGA PBEsol. With less exact exchange a trapped carrier tends to spread further. The cell has 156 sites, on r²SCAN's lattice from our DFT code, with one mean-value k-point, a cutoff of 405 eV and the PAW files Ga_d_GW, N and Sc_sv. The starting structure and the spin came from an earlier search over sites, shapes and spins, in r²SCAN and HSE06 in our DFT code. HSE06 relaxed it at that spin, aiming at forces under 0.05 eV/Å. Each method was then made self-consistent at that one structure and spin, from HSE06's orbitals. To show the one k-point's error, which is probably smaller in the hybrids, PBEsol was also run on a 2×2×2 Monkhorst–Pack mesh. The contact term includes VASP's perturbative term for the core's polarisation at N and Sc, which VASP finds with a GGA's potential in every method. It leaves out the frozen core's polarisation at Ga. The calculation is scalar-relativistic, with no spin–orbit coupling, and so has no g shift and no orbital term. It has no vibrations either. Nuclear spins, moments and abundances are from EasySpin's table, after Stone (IAEA INDC(NDS)-0658 and 0650).", "lab_check": "For nuclei other than transition-metal guests' own, the method passed its check against 73 measured couplings of 45 centres: HSE06's median error in a coupling's size was 7%, with 65 within 30%. DD-PBE0's was 7%, r²SCAN's 10% and PBEsol's 19%. HSE06's median error in 16 measured quadrupole couplings' sizes was 8%, and 58 of 71 centres had the point group of their source's model. Signs weren't checked, and many of the measured values were read from abstracts or from others' tables. Another 8 measured centres have no finished calculation.", "known_error": "In tests in HSE06 on a few centres, the largest coupling of the atom with the most spin changed by up to 7% in a cell twice as large (5 centres, in SiC, AlN, Si₃N₄ and HfO₂), by up to 3% with a higher cutoff and finer grids (9 centres), and by under 1% when relaxed further (10). In the first two of those tests, weaker couplings changed by up to 11% and 6%. All of those were at the Γ point. For five more centres in smaller cells of InGaZnO₄, In₂O₃ and ZnO, three of them at a mean-value point, the higher cutoff and finer grids changed none by over 4%. In narrower gaps the spin reaches further, and the errors are larger: for Se⁺ in Si, in PBEsol, 512 sites on a mesh changed the nearest Si's coupling by about 20%, and a weaker one by over a factor of two. Each PAW file was tested on a few small radicals or free ions, against all-electron X2C in PySCF in the same functional, with the coupling's operator by our own code. Each isotope below has VASP's error in a for the worst test with s-like spin, and for the worst with pure p or d spin, whose a comes from polarisation alone, where there was such a test. Those errors are percentages of the all-electron HSE06 value, and a positive one lies on the side away from zero. With p or d spin, much of r²SCAN's and PBEsol's difference from HSE06 in a is this error in the core's treatment, so b and the atoms' spins compare the functionals more fairly. The field gradients weren't tested in that way. Quadrupole couplings of B, Zn, Ga, Ge and In may be somewhat off. Searching 61 defects again, with three times the random moves, found a lower state at 7 of their 183 stable charges (4%).", "definitions": "Couplings are for H = S·A·I, with the state's whole spin S, and include the sign of the isotope's magnetic moment. The isotropic part a is the contact term. The axial part b is half of the dipolar principal value of largest size, so an axial tensor has a + 2b along its axis and a − b across it. At g = 2, 28.0 MHz splits a line by 1 mT. Vzz is the electric field gradient's principal value of largest size, and η is |Vxx − Vyy|/|Vzz|. In the methods other than HSE06, b and Vzz are from the principal values whose axes lie nearest to HSE06's. An atom's spin is the net spin, in electrons, of all the space that is nearer to it than to any other atom, so a vacancy's is shared among its neighbours. The parts by angular momentum are those within its PAW sphere, which misses much of a diffuse orbital and can take in some of a neighbour's. Places are in Å from the defect's middle. They and the axes are in the Cartesian frame of the primitive cell below. A small v is a vacancy.", "structure_in_HSE06": {"in_words": "One Sc lies on a 4-fold site of Ga, with 3 N at 2.06 to 2.09 Å. A 4-fold site of N is empty, 1.77 Å from the Sc.", "atoms_as_element_x_y_z_spin": ["Sc -0.01 0.84 0.28 0.25", "Ga 1.59 -1.73 0.24 0.09", "Ga 0.09 -0.90 -2.18 0.05", "Ga -1.59 -1.70 0.37 0.26", "N -1.65 1.95 -0.30 0.00", "N 0.01 0.99 2.35 0.00", "N 1.67 1.94 -0.30 0.02"]}, "spin_on_all_atoms_by_element": {"HSE06": {"Ga": 0.47, "N": 0.29, "Sc": 0.25}, "DD-PBE0": {"Ga": 0.46, "N": 0.29, "Sc": 0.24}, "r²SCAN": {"Ga": 0.46, "N": 0.3, "Sc": 0.23}, "PBEsol": {"Ga": 0.46, "N": 0.31, "Sc": 0.23}, "PBEsol on the mesh": {"Ga": 0.46, "N": 0.32, "Sc": 0.23}}, "isotopes": {"⁴⁵Sc": {"I": "7/2", "γ/2π_MHz/T": 10.359, "Q_barn": -0.22, "natural_abundance_percent": 100.0, "tests_on_radicals": {"with pure d spin": {"all_electron_a_in_HSE06_MHz": -230, "VASP's_error_percent": {"HSE06": 3, "r²SCAN": -24, "PBEsol": 4}}, "with s-like spin": {"all_electron_a_in_HSE06_MHz": 1569, "VASP's_error_percent": {"HSE06": -4, "r²SCAN": 1, "PBEsol": -4}}, "VASP's_error_in_b_in_HSE06_percent": 13}}, "⁶⁹Ga": {"I": "3/2", "γ/2π_MHz/T": 10.248, "Q_barn": 0.171, "natural_abundance_percent": 60.108, "tests_on_radicals": {"with s-like spin": {"all_electron_a_in_HSE06_MHz": 1783, "VASP's_error_percent": {"HSE06": -1, "r²SCAN": -3, "PBEsol": 0}}, "with pure p spin": {"all_electron_a_in_HSE06_MHz": -310, "VASP's_error_percent": {"HSE06": 22, "r²SCAN": 31, "PBEsol": 5}}, "VASP's_error_in_b_in_HSE06_percent": -2}}, "¹⁴N": {"I": "1", "γ/2π_MHz/T": 3.078, "Q_barn": 0.02044, "natural_abundance_percent": 99.632, "tests_on_radicals": {"with s-like spin": {"all_electron_a_in_HSE06_MHz": 127, "VASP's_error_percent": {"HSE06": 2, "r²SCAN": 13, "PBEsol": 5}}, "with pure p spin": {"all_electron_a_in_HSE06_MHz": 26.2, "VASP's_error_percent": {"HSE06": 6, "r²SCAN": 67, "PBEsol": 22}}, "VASP's_error_in_b_in_HSE06_percent": 3}}}, "about_the_shells": "No symmetry was imposed on the runs. The approximate point group has those of the crystal's operations that keep the nearby atoms within 0.07 Å (0.2 Å in a flexible network, if its bonds match), and the main spins and their couplings within 15%, in HSE06 or on a mesh if one was run. Spins and tensors are averaged over it, since the supercell and its k-point often have less symmetry than the defect. Where they split like nuclei by more than that, the group found is too low. A shell is the nuclei of one element that lie about as far from the defect's middle and whose principal values match within about 5% of the largest, by symmetry or by chance. Its values are their mean, and its place, neighbours and axis are those of one of them. Only the defect's own atoms, those with the most spin and the most strongly coupled are given, and none that lies nearly as close to the defect's image in the next cell. The values are for one frozen structure, whose spin can be gathered on fewer atoms than ESR finds. A real centre that hops or tunnels between like distortions shows their average, and one on another of the host's sites may differ.", "approximate_point_group": "C1", "shells": [{"nucleus": "⁴⁵Sc", "count": 1, "role": "the defect's own", "place_Å": "-0.01 0.84 0.28", "from_the_nearest_atom_with_the_most_spin_Å": 2.99, "neighbours": "3 N at 2.06 to 2.09 Å", "spin_on_each_atom": {"HSE06": 0.246, "DD-PBE0": 0.244, "r²SCAN": 0.233, "PBEsol": 0.232, "PBEsol on the mesh": 0.227}, "spin_in_its_sphere_in_HSE06": {"s": 0.004, "p": 0.022, "d": 0.15}, "core's_part_of_a_in_HSE06_MHz": -27.3, "axial_b_MHz": {"HSE06": 21.4, "DD-PBE0": 21.2, "r²SCAN": 20.2, "PBEsol": 19.8, "PBEsol on the mesh": 19.6}, "principal_values_in_HSE06_MHz": [49.8, -25.3, -3.68], "axis_of_b_in_HSE06": "0.91 0.30 -0.29", "quadrupole_coupling_eQVzz/h_MHz": {"HSE06": 20.6, "DD-PBE0": 20.5, "r²SCAN": 19.7, "PBEsol": 19.4, "PBEsol on the mesh": 19.1}, "η_in_HSE06": 0.41}, {"nucleus": "⁶⁹Ga", "count": 1, "role": "the one with the most spin in HSE06", "place_Å": "-1.59 -1.70 0.37", "neighbours": "3 N at 1.97 to 1.98 Å", "spin_on_each_atom": {"HSE06": 0.263, "DD-PBE0": 0.257, "r²SCAN": 0.264, "PBEsol": 0.238, "PBEsol on the mesh": 0.237}, "spin_in_its_sphere_in_HSE06": {"s": 0.069, "p": 0.091, "d": 0.005}, "isotropic_a_MHz": {"HSE06": 1342, "DD-PBE0": 1323, "r²SCAN": 1416, "PBEsol": 1280, "PBEsol on the mesh": 1279}, "axial_b_MHz": {"HSE06": 58.8, "DD-PBE0": 57.5, "r²SCAN": 60.2, "PBEsol": 52.1, "PBEsol on the mesh": 51.7}, "principal_values_in_HSE06_MHz": [1459, 1284, 1281], "axis_of_b_in_HSE06": "0.72 0.66 -0.22", "quadrupole_coupling_eQVzz/h_MHz": {"HSE06": 14.3, "DD-PBE0": 14.3, "r²SCAN": 13.5, "PBEsol": 14.2, "PBEsol on the mesh": 14.2}, "η_in_HSE06": 0.41}, {"nucleus": "⁶⁹Ga", "count": 1, "place_Å": "1.59 -1.73 0.24", "from_the_nearest_atom_with_the_most_spin_Å": 3.18, "neighbours": "3 N at 1.94 to 2.00 Å", "spin_on_each_atom": {"HSE06": 0.093, "DD-PBE0": 0.091, "r²SCAN": 0.089, "PBEsol": 0.087, "PBEsol on the mesh": 0.086}, "spin_in_its_sphere_in_HSE06": {"s": 0.019, "p": 0.026, "d": 0.006}, "isotropic_a_MHz": {"HSE06": 378, "DD-PBE0": 373, "r²SCAN": 396, "PBEsol": 368, "PBEsol on the mesh": 365}, "axial_b_MHz": {"HSE06": 18.7, "DD-PBE0": 18.3, "r²SCAN": 19.1, "PBEsol": 16.5, "PBEsol on the mesh": 16.1}, "principal_values_in_HSE06_MHz": [415, 360, 357], "axis_of_b_in_HSE06": "-0.54 0.67 -0.51", "quadrupole_coupling_eQVzz/h_MHz": {"HSE06": 18.7, "DD-PBE0": 19.0, "r²SCAN": 17.8, "PBEsol": 19.6, "PBEsol on the mesh": 19.7}, "η_in_HSE06": 0.97}, {"nucleus": "⁶⁹Ga", "count": 1, "place_Å": "0.09 -0.90 -2.18", "from_the_nearest_atom_with_the_most_spin_Å": 3.15, "neighbours": "3 N at 1.93 to 1.97 Å", "spin_on_each_atom": {"HSE06": 0.054, "DD-PBE0": 0.056, "r²SCAN": 0.052, "PBEsol": 0.059, "PBEsol on the mesh": 0.059}, "spin_in_its_sphere_in_HSE06": {"s": 0.006, "p": 0.009, "d": 0.007}, "isotropic_a_MHz": {"HSE06": 121, "DD-PBE0": 129, "r²SCAN": 147, "PBEsol": 156, "PBEsol on the mesh": 159}, "axial_b_MHz": {"HSE06": 11.1, "DD-PBE0": 11.1, "r²SCAN": 12.1, "PBEsol": 10.5, "PBEsol on the mesh": 10.4}, "principal_values_in_HSE06_MHz": [143, 111, 107], "axis_of_b_in_HSE06": "0.58 0.18 0.79", "quadrupole_coupling_eQVzz/h_MHz": {"HSE06": 28.0, "DD-PBE0": 28.0, "r²SCAN": 26.5, "PBEsol": 27.4, "PBEsol on the mesh": 27.6}, "η_in_HSE06": 0.46}, {"nucleus": "⁶⁹Ga", "count": 1, "place_Å": "-4.79 -1.76 0.36", "from_the_nearest_atom_with_the_most_spin_Å": 3.21, "neighbours": "4 N at 1.93 to 1.95 Å", "spin_on_each_atom": {"HSE06": 0.009, "DD-PBE0": 0.009, "r²SCAN": 0.01, "PBEsol": 0.011, "PBEsol on the mesh": 0.011}, "spin_in_its_sphere_in_HSE06": {"s": 0.003, "p": 0.005, "d": 0.002}, "isotropic_a_MHz": {"HSE06": 65.0, "DD-PBE0": 68.0, "r²SCAN": 74.3, "PBEsol": 81.4, "PBEsol on the mesh": 82.9}, "axial_b_MHz": {"HSE06": 3.67, "DD-PBE0": 3.7, "r²SCAN": 3.87, "PBEsol": 3.71, "PBEsol on the mesh": 3.6}, "principal_values_in_HSE06_MHz": [72.3, 61.5, 61.1], "axis_of_b_in_HSE06": "0.61 0.62 -0.49", "quadrupole_coupling_eQVzz/h_MHz": {"HSE06": 2.87, "DD-PBE0": 2.83, "r²SCAN": 2.83, "PBEsol": 2.63, "PBEsol on the mesh": 2.64}, "η_in_HSE06": 0.62}, {"nucleus": "⁶⁹Ga", "count": 1, "place_Å": "4.81 -1.77 0.36", "from_the_nearest_atom_with_the_most_spin_Å": 6.39, "neighbours": "4 N at 1.94 to 1.95 Å", "spin_on_each_atom": {"HSE06": 0.007, "DD-PBE0": 0.007, "r²SCAN": 0.007, "PBEsol": 0.007, "PBEsol on the mesh": 0.008}, "spin_in_its_sphere_in_HSE06": {"s": 0.002, "p": 0.004, "d": 0.001}, "isotropic_a_MHz": {"HSE06": 45.1, "DD-PBE0": 46.3, "r²SCAN": 50.3, "PBEsol": 51.6, "PBEsol on the mesh": 56.5}, "axial_b_MHz": {"HSE06": 2.88, "DD-PBE0": 2.9, "r²SCAN": 3.04, "PBEsol": 2.9, "PBEsol on the mesh": 2.86}, "principal_values_in_HSE06_MHz": [50.9, 42.3, 42.2], "axis_of_b_in_HSE06": "0.65 -0.63 0.43", "quadrupole_coupling_eQVzz/h_MHz": {"HSE06": 1.9, "DD-PBE0": 1.85, "r²SCAN": 1.84, "PBEsol": 1.66, "PBEsol on the mesh": 1.68}, "η_in_HSE06": 0.87}, {"nucleus": "¹⁴N", "count": 1, "place_Å": "-3.23 -0.84 -0.28", "from_the_nearest_atom_with_the_most_spin_Å": 1.97, "neighbours": "4 Ga at 1.93 to 1.97 Å", "spin_on_each_atom": {"HSE06": 0.071, "DD-PBE0": 0.071, "r²SCAN": 0.073, "PBEsol": 0.07, "PBEsol on the mesh": 0.069}, "spin_in_its_sphere_in_HSE06": {"s": 0.01, "p": 0.043}, "isotropic_a_MHz": {"HSE06": 29.7, "DD-PBE0": 29.5, "r²SCAN": 31.8, "PBEsol": 29.4, "PBEsol on the mesh": 29.4}, "core's_part_of_a_in_HSE06_MHz": -2.77, "axial_b_MHz": {"HSE06": 3.22, "DD-PBE0": 3.21, "r²SCAN": 3.34, "PBEsol": 3.02, "PBEsol on the mesh": 2.96}, "principal_values_in_HSE06_MHz": [36.1, 26.5, 26.4], "axis_of_b_in_HSE06": "0.98 0.01 0.21", "quadrupole_coupling_eQVzz/h_MHz": {"HSE06": 0.13, "DD-PBE0": 0.13, "r²SCAN": 0.13, "PBEsol": 0.13, "PBEsol on the mesh": 0.15}, "η_in_HSE06": 0.45}, {"nucleus": "¹⁴N", "count": 1, "place_Å": "-1.60 -1.77 2.34", "from_the_nearest_atom_with_the_most_spin_Å": 1.98, "neighbours": "4 Ga at 1.93 to 1.98 Å", "spin_on_each_atom": {"HSE06": 0.061, "DD-PBE0": 0.061, "r²SCAN": 0.064, "PBEsol": 0.06, "PBEsol on the mesh": 0.06}, "spin_in_its_sphere_in_HSE06": {"s": 0.008, "p": 0.037}, "isotropic_a_MHz": {"HSE06": 24.9, "DD-PBE0": 24.7, "r²SCAN": 27.2, "PBEsol": 24.6, "PBEsol on the mesh": 24.8}, "core's_part_of_a_in_HSE06_MHz": -2.4, "axial_b_MHz": {"HSE06": 2.81, "DD-PBE0": 2.8, "r²SCAN": 2.95, "PBEsol": 2.61, "PBEsol on the mesh": 2.58}, "principal_values_in_HSE06_MHz": [30.5, 22.2, 22.0], "axis_of_b_in_HSE06": "-0.38 -0.34 0.86", "quadrupole_coupling_eQVzz/h_MHz": {"HSE06": 0.18, "DD-PBE0": 0.18, "r²SCAN": 0.17, "PBEsol": 0.18, "PBEsol on the mesh": 0.2}, "η_in_HSE06": 0.45}], "agreement_between_methods": {"about": "Each is against HSE06. The overlap is 1 − Σ|s − s′|/Σ(|s| + |s′|) over all atoms, and is 1 where their spins are the same. The counts and the mean are over the shells above that have a principal value of 5 MHz or more in HSE06, and the mean is of the changes' sizes, in the principal value whose axis lies nearest to that of HSE06's largest.", "DD-PBE0": {"overlap_of_the_atoms'_spins": 0.99, "shells_with_the_same_sign_of_a": "8 of 8", "same_strongest_shell": true, "mean_change_in_the_largest_principal_value_percent": 2}, "r²SCAN": {"overlap_of_the_atoms'_spins": 0.97, "shells_with_the_same_sign_of_a": "8 of 8", "same_strongest_shell": true, "mean_change_in_the_largest_principal_value_percent": 14}, "PBEsol": {"overlap_of_the_atoms'_spins": 0.95, "shells_with_the_same_sign_of_a": "8 of 8", "same_strongest_shell": true, "mean_change_in_the_largest_principal_value_percent": 10}}, "host_crystal": {"space_group": "P6_3mc", "primitive_cell_Å": ["3.1839 0.0000 0.0000", "-1.5920 2.7574 0.0000", "0.0000 0.0000 5.1846"], "supercell_matrix": [[3, -1, 1], [-2, -3, 2], [1, -2, -2]], "nearest_image_Å": 12.6}, "run_times": ["a rough start in PBEsol or PBEsol+U, an HSE06 relaxation, and the couplings in HSE06 and then in the three other methods, and in PBEsol on a mesh, in VASP (155 atoms): 29,465 s on 32 vCPUs (Intel Xeon)."]}